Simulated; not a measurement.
{"formula": "Pb2O3", "space_group": "Cmcm", "property": "dielectric response", "method": {"name": "r²SCAN perturbation theory for the field, and r²SCAN+rVV10 finite displacements for the vibrations, at 0 K", "program": "dft", "known_error": "In our tests of r²SCAN on salts of Pb or Bi, without spin–orbit coupling, the static permittivity was typically 17% from the measured one and up to 68% (12 crystals), and no electronic permittivity under 10 was compared with a measurement."}, "notes": ["The indices and the reflectance, at normal incidence, hold well below the gap and above the vibrations, and the polarisability is by Clausius and Mossotti's relation. A single permittivity is a mean over directions, and the single index and the reflectance follow from the mean electronic permittivity. The principal indices are listed lowest first, and the birefringence is their spread.", "Tensors have x along a and y in the plane of a and b, and a Born tensor is that of the atom at its site's listed position, with a row for each direction of the field. An element's sites are numbered in the structure's order.", "The listed frequencies are harmonic, at Γ and transverse, with each degenerate set given once. Stability away from Γ wasn't calculated.", "The remaining notes are on the crystal's structure and ground state.", "The gap in r²SCAN+rVV10 is typically 20 to 30% too narrow, by our tests."], "caution": "Some of these results are doubtful; see the notes after them.", "values": {"static_permittivity": 31.0, "electronic_permittivity": 6.71, "ionic_permittivity": 24.3, "refractive_index": 2.59, "principal_refractive_indices": [2.53, 2.575, 2.665], "birefringence": 0.136, "reflectance_below_the_gap": 0.196, "electronic_polarisability_Å3_per_formula_unit": 11.8, "static_permittivity_tensor": [[25.9, 0, 0], [0, 19.8, 0], [0, 0, 47.4]], "electronic_permittivity_tensor": [[7.1, 0, 0], [0, 6.63, 0], [0, 0, 6.4]], "born_charges_e": [{"site": "Pb1", "mean": 4.45, "tensor": [[5.04, 0, 0], [0, 4.06, -0.81], [0, -0.86, 4.25]]}, {"site": "Pb2", "mean": 3.45, "tensor": [[3.35, 0, 0], [0, 3.65, 0], [0, 0, 3.36]]}, {"site": "O1", "mean": -2.76, "tensor": [[-2.56, 0, 0], [0, -2.72, 0], [0, 0, -3.01]]}, {"site": "O2", "mean": -2.57, "tensor": [[-2.92, 0, 0], [0, -2.5, -0.03], [0, 0.03, -2.3]]}], "infrared_active_frequencies_cm-1": [54, 63, 102, 114, 168, 198, 248, 309, 349, 350, 378, 397, 507], "permittivity_that_each_adds": [8.12, 1.52, 0.43, 1.05, 0.58, 4.71, 3.98, 2.37, 0.36, 0.1, 0.76, 0.01, 0.29], "other_optical_frequencies_cm-1": [45, 62, 85, 86, 231, 242, 271, 285, 294, 339, 362, 410, 486, 551], "highest_polar_longitudinal_frequency_cm-1": 560}, "measured": ["Measured on Pb2O3 (P21/c): static permittivity 15 (powder, 300 K, dielectric measurement)."], "structure": {"cell": {"a": 3.341, "b": 11.045, "c": 8.15}, "sites": [["Pb", "4a", 0, 0, 0], ["Pb", "4c", 0, 0.2707, 0.25], ["O", "4c", 0, 0.9247, 0.25], ["O", "8f", 0, 0.3729, 0.5358]], "relaxed_in": "r²SCAN+rVV10", "starting_structure": "a calculated one from the Alexandria database"}, "ground_state": {"method": "r²SCAN+rVV10", "program": "dft", "energy_above_hull_meV_per_atom": 16, "magnetic_order": "none"}, "notes_on_the_results": {"notes": ["The least direct gap is only 1.40 eV in r²SCAN+rVV10, whose gaps are usually too narrow, and spin–orbit coupling is left out, so the electronic permittivity and the figures that follow from it may be far off.", "Of the 24.3 that the ions add to the mean permittivity, 8.12 comes from the vibration at 54 cm⁻¹ (kinetic energy 90% Pb and 10% O), 4.71 from that at 198 cm⁻¹ (80% O and 20% Pb) and 3.98 from that at 248 cm⁻¹ (91% O). The polar vibrations' mean frequency, weighted by what each adds and taken over inverse squares, is 83 cm⁻¹.", "The lowest optical vibration's kinetic energy is 99% Pb, and the highest one's 100% O.", "The structure's symmetry forbids piezoelectricity.", "The remaining notes are on the crystal's structure and ground state.", "The crystal lies 16 meV per atom above another structure of this formula, one from the Materials Project in space group P2_1/c."]}, "run_times": {"this_property": ["r²SCAN+rVV10 finite-difference Γ-point phonons with their ground state (10 atoms, 162 k-points): 44 s on 16 vCPUs (AMD EPYC).", "r²SCAN DFPT permittivity and Born charges with their ground state (10 atoms, 162 k-points, further k-points of its own for the field's response): 15 s on 16 vCPUs (AMD EPYC).", "Together these used 16 vCPU-minutes."]}}